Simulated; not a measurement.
{"formula": "Li3ScTi2S6", "space_group": "P-1", "property": "effective masses", "method": {"name": "r²SCAN without spin–orbit coupling or phonons, as the bare bands' conductivity masses, averaged over each edge's carriers at 300 K", "program": "The DFT code and BoltzTraP2 26.3.1", "known_error": "We have no test on magnets or on bands as narrow as its holes', whose masses depend strongly on the functional, and whose real carriers often hop as small polarons."}, "notes": ["A carrier's mass is the harmonic mean over directions.", "The distance to the next band is the least at one k-point, among the states within 0.1 eV of the edge.", "The moments are held in their order, which a real crystal may have lost at 300 K. Another order, even of nearly the same energy, can halve or double a heavy mass.", "The remaining notes are on the crystal's structure and ground state.", "r²SCAN can choose the wrong magnetic order, or give one to a crystal that really has none."], "caution": "Some of these results are doubtful; see the notes after them.", "values": {"electron_mass_mₑ": 1.2, "electron_masses_by_direction_mₑ": {"at 17° from [1−11]": 0.81, "at 19° from b": 1.1, "at 14° from [10−1]": 3.3}, "electron_density_of_states_mass_mₑ": 1.2, "effective_density_of_conduction_states_at_300_K_per_cm3": 3.3e+19, "distance_to_the_next_conduction_band_of_its_spin_eV": 0.13, "hole_mass_mₑ": 3.6, "hole_masses_by_direction_mₑ": {"at 12° from [01−1]": 1.8, "at 11° from [011]": 5.4, "at 10° from the normal to the bc plane": 12}, "hole_density_of_states_mass_mₑ": 7.3, "effective_density_of_valence_states_at_300_K_per_cm3": 5e+20, "distance_to_the_next_valence_band_of_its_spin_eV": 0.0}, "structure": {"cell": {"a": 6.205, "b": 7.346, "c": 9.584, "alpha": 76.85, "beta": 77.69, "gamma": 73.85}, "sites": [["Li", "2i", 0.2395, 0.4172, 0.0852], ["Li", "2i", 0.2428, 0.7501, 0.7503], ["Li", "2i", 0.2494, 0.0868, 0.4161], ["Sc", "2i", 0.238, 0.2485, 0.7496], ["Ti", "2i", 0.2621, 0.5909, 0.412], ["Ti", "2i", 0.262, 0.913, 0.09], ["S", "2i", 0.0003, 0.4249, 0.3435], ["S", "2i", 0.0007, 0.7657, 0.0014], ["S", "2i", 0.0126, 0.9121, 0.3309], ["S", "2i", 0.4949, 0.5909, 0.1701], ["S", "2i", 0.4991, 0.2605, 0.5004], ["S", "2i", 0.499, 0.9203, 0.8404]], "relaxed_in": "r²SCAN", "starting_structure": "a calculated one from the Alexandria database"}, "ground_state": {"method": "r²SCAN", "program": "dft", "energy_above_hull_meV_per_atom": 21, "magnetic_order": "antiferromagnetic", "kind_of_order_is_decided_in_this_method": false}, "notes_on_the_results": {"notes": ["The gap of these bands, 0.16 eV, is well under HSE06's, 1.25, but HSE06 can overstate the gaps of such compounds, so either may be the nearer.", "The real crystal may be a metal, without these band edges.", "The magnetic cell is twice as large as the crystal's primitive cell. That folds the bands, so the next band can be the same one, brought from another wavevector.", "The interpolation failed our checks on a uniform k-mesh of 72 points, so these masses are from one of 192, with any finer points near the band edges.", "The remaining notes are on the crystal's structure and ground state.", "The crystal's relaxation began in space group C2/m with 12 atoms in the primitive cell, and didn't keep that symmetry.", "The magnetic order is undecided, since the lowest states are too close to rank with confidence.", "The pattern of the opposed spins is in doubt, since the order that was lowest in rougher runs seems to lack a change of structure by which the ground state gained.", "Against the structure on which the magnetic orders were first compared, the lowest one's relaxation shifts atoms by up to 0.14 Å.", "Calculated moments can open a gap as narrow as this crystal's in one that is really a metal, as r²SCAN's do in TaSe₂, though a real gap may also be wider."]}, "run_times": {"this_property": ["r²SCAN single point with band energies, 20 runs (48 atoms, 128 k-points, spin-polarised): from 83 s (bands at 1 k-point) to 12 min (bands at 320 k-points) on 16 vCPUs, summing to 1.7 h.", "BoltzTraP2, band interpolation and Boltzmann transport (48 atoms, 20 bands, 769 irreducible k-points): 37 s on 4 vCPUs (AMD EPYC).", "BoltzTraP2, band interpolation and Boltzmann transport (48 atoms, 20 bands, 2,316 irreducible k-points): 99 s on 32 vCPUs (AMD EPYC).", "Together these used 29 vCPU-hours."]}}